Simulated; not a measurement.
{"formula": "Yb2Co3O8", "space_group": "C2", "property": "relaxed structure and formation energy", "method": {"name": "r²SCAN+U (U = 2.3 eV on Co)", "program": "our DFT code", "known_error": "On oxides and halides with a U in our tests, it missed measured formation enthalpies by 0.03 eV per atom and volumes by 1% on average."}, "notes": ["A learned potential took the relaxation's first steps, and DFT finished it. No distortion of lower symmetry was looked for, except any that an order of spins or orbitals brings, so the crystal may be unstable against one.", "The values with spin–orbit coupling rest on a further run, with no atom moved and the spins started along c. All the others leave it out. In our tests on six compounds, our DFT code and VASP differed by 0.01 eV per atom on average in the coupling's effect on the formation energy.", "The hull is built from a list of measured and predicted phases of these elements, in the same method. Most of those were relaxed by a learned potential and then loosely by DFT, which in a few left the potential's cell as it was.", "The energies of the metals with a U, and of O₂, F₂ and Cl₂, each have a shift that is fitted to measured formation enthalpies.", "A label such as Co1 counts that element's sites, in the structure's order.", "The crystal's structure is within 0.1 Å of space group C2/m.", "The formation energy is relative to fcc Yb, Co's fitted energy and O₂'s fitted energy.", "r²SCAN binds trivalent Yb too weakly, by about 0.6 eV for each Yb atom beyond its usual error, and divalent YbCl₂ by 0.4, in our tests against measurement. It also puts Yb's filled 4f levels too high, which narrows the gap of a compound of divalent Yb or closes it.", "Beside the open 4f shell of trivalent Ce, Eu or Yb, the gap in r²SCAN+U usually opens at the 4f levels, and was 4 to 8 times too narrow in our tests on five oxides.", "r²SCAN+U can choose the wrong magnetic order, or give one to a crystal that really has none.", "With a U, an order of the d orbitals can distort a crystal far more than it really does."], "caution": "Some of these results are doubtful; see the notes after them.", "values": {"formation_energy_eV_per_atom": -2.031, "energy_above_hull_meV_per_atom": 45, "band_gap_eV": 0.52, "gap_is_direct": false, "least_direct_gap_eV": 0.53, "density_g_per_cm3": 7.72, "volume_Å3_per_atom": 10.77, "magnetic_order": "ferromagnetic", "kind_of_order_is_decided_in_this_method": false, "net_moment_μB_per_formula_unit": 3.0, "formation_energy_with_spin_orbit_eV_per_atom": -2.052, "band_gap_with_spin_orbit_eV": 0.54, "dimensions_of_bonding": 3, "is_polar": false, "nearest_neighbours_Å": {"Co–O": 1.84, "Yb–O": 2.15}, "neighbours": {"Yb": "6 O at 2.15 to 2.31 Å [YbO₆ trigonal prism]", "Co1 and Co3": "6 O at 1.89 to 1.95 Å [CoO₆ octahedron, angles 80 to 99°]", "Co2": "6 O (2 at 1.84, 2 at 1.87 and 2 at 1.95 Å) [CoO₆ octahedron, angles 82 to 97°]", "O1": "3 Co (1 at 1.91 and 2 at 1.95 Å) and 1 Yb at 2.25 Å", "O2": "2 Co at 1.84 and 1.89 Å (98° apart) and 1 Yb at 2.16 Å", "O3 and O4": "2 Co at 1.87 to 1.91 Å (96 to 99° apart) and 2 Yb at 2.15 to 2.31 Å"}, "shortest_distances_of_other_pairs_Å": {"Co–Co": 2.83, "Yb–Co": 3.14, "Yb–Yb": 3.47}, "lowest_mixture_of_other_formulas": [{"formula": "Co3O4", "space_group": "Fd-3m", "share_of_atoms": 0.538, "formation_energy_eV_per_atom": -1.309, "structure_is_from": "the Materials Project"}, {"formula": "YbO2", "space_group": "C2/m", "share_of_atoms": 0.462, "formation_energy_eV_per_atom": -2.973, "structure_is_by_analogy": true}], "energy_above_that_mixture_meV_per_atom": 45}, "structure": {"cell": {"a": 10.569, "b": 5.756, "c": 4.919, "beta": 110.66}, "sites": [["Yb", "4c", 0.2237, 0, 0.6698], ["Co", "2a", 0, 0.2531, 0], ["Co", "2a", 0, 0.7623, 0], ["Co", "2b", 0, 0.5026, 0.5], ["O", "4c", 0.0997, 0.5083, 0.9078], ["O", "4c", 0.1046, 0.0009, 0.9487], ["O", "4c", 0.1077, 0.7251, 0.3904], ["O", "4c", 0.1107, 0.2792, 0.4011]], "relaxed_in": "r²SCAN+U (U = 2.3 eV on Co)", "before_relaxation": {"source": "a guess, made by putting other elements into another crystal's structure, and relaxing or resizing it with learned potentials", "space_group": "C2/m", "cell": {"a": 10.489, "b": 5.774, "c": 4.896, "beta": 110.57}, "sites": [["Yb", "4i", 0.2749, 0, 0.8284], ["Co", "2a", 0, 0, 0], ["Co", "4h", 0, 0.255, 0.5], ["O", "4i", 0.0992, 0, 0.4065], ["O", "4i", 0.3938, 0, 0.5454], ["O", "8j", 0.1082, 0.224, 0.9006]]}}, "notes_on_the_results": {"notes": ["The lowest orders that were compared lie within 1 meV per magnetic atom of each other, so in this method the crystal would order only below about 10 K, if at all, unless other pairs of spins couple more strongly.", "The crystal's relaxation began in space group C2/m with 13 atoms in the primitive cell, and didn't keep that symmetry.", "Through its 6 O, Yb shares edges with 2 Yb and 3 Co, and corners with 7 Co. Through their 6 O, Co1 and Co2 each share edges with 2 Yb and 4 Co, and corners with 4 Yb. Through its 6 O, Co3 shares edges with 2 Yb and 4 Co, and corners with 6 Yb.", "The magnetic order is undecided, since the lowest states are too close to rank with confidence.", "Occupations of the d shells' natural orbitals, out of 1 for each spin, with U = 2.3 eV on Co: Co3, 0.99 × 3, 0.34, 0.32 in both spins; Co2, majority 1.00 × 2, 0.99, 0.52, 0.51 and minority 0.99 × 2, 0.42, 0.39, 0.28; Co1, 1.00, 0.99, 0.98, 0.33 × 2 in both spins.", "The electrons with a U may settle in several states, and this is the lowest that a search found in this cell. The orbitals with a U have less symmetry than the starting structure, and the atoms were free to follow.", "The band gap is indirect, from a point near k = (0.52, 0, −0.54) to a point near k = (0.3, 0, −0.23). Both edges of the gap belong to the minority spin. The least direct gap within one spin lies at a point near k = (0.48, 0, −0.53). Here k is in the reciprocal axes of the conventional cell."]}, "run_times": {"relaxation_and_ground_state": ["The learned potential PET-OMat, first guess at the structure, which DFT may not use (13 atoms): 8 s on 4 vCPUs (Intel Xeon).", "Our DFT code, r²SCAN+U single point, 21 runs (13 atoms): from 64 s (48 k-points, spin-polarised, light settings) to 26 min (144 k-points, spin-polarised, light settings) on 4 vCPUs, summing to 3.3 h.", "Our DFT code, r²SCAN+U single point, 23 runs (spin-polarised): from 66 s (13 atoms, 189 k-points, light settings) to 38 min (13 atoms, 384 k-points) on 16 vCPUs, summing to 2.9 h.", "Our DFT code, r²SCAN+U single point, 4 runs (spin-polarised): from 22 min (26 atoms, 192 k-points) to 4.5 h (52 atoms, 96 k-points) on 32 vCPUs, summing to 6.0 h.", "Our DFT code, r²SCAN+U search for the lowest filling of the orbitals, 4 runs (13 atoms, 24 k-points, spin-polarised, light settings): 4.4 to 24 min each on 4 vCPUs, summing to 38 min.", "Our DFT code, r²SCAN+U relaxation, with its SCF unconverged, 7 runs (spin-polarised): from 62 s (13 atoms, 135 k-points) to 2.3 h (52 atoms, 96 k-points) on 16 vCPUs, summing to 4.2 h.", "Our DFT code, r²SCAN+U relaxation, 5 runs (13 atoms, spin-polarised): from 6.5 min (135 k-points, 4 steps) to 22 min (135 k-points, 14 steps) on 16 vCPUs, summing to 73 min.", "Our DFT code, r²SCAN+U single point, with its SCF unconverged, 4 runs (spin-polarised): from 4.0 min (26 atoms, 72 k-points, light settings) to 52 min (52 atoms, 96 k-points) on 16 vCPUs, summing to 84 min.", "Our DFT code, r²SCAN+U relaxation, out of memory (52 atoms, 96 k-points, spin-polarised): 16 s on 32 vCPUs (Intel Xeon).", "Our DFT code, r²SCAN+U single point with band energies, 2 runs (13 atoms, 384 k-points, spin-polarised): 9.8 min (bands at 263 k-points) and 13 min (bands at 70 k-points) on 16 vCPUs (Intel Xeon).", "Our DFT code, r²SCAN+U single point with band energies (13 atoms, 100 k-points, bands at 20 k-points, spin-polarised): 12 min on 4 vCPUs (Intel Xeon).", "Our DFT code, r²SCAN+U+SOC single point with band energies, with its SCF unconverged (13 atoms, 100 k-points, bands at 20 k-points): 19 min on 16 vCPUs (Intel Xeon).", "Our DFT code, r²SCAN+U+SOC single point with band energies (13 atoms, 100 k-points, bands at 20 k-points): 21 min on 16 vCPUs (Intel Xeon).", "Together these used 382 vCPU-hours."]}}